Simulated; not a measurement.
{"formula": "SrCaSi", "space_group": "Pnma", "property": "point defect", "of": {"defect": "Cr on Ca's site"}, "method": {"name": "HSE06 supercell at one k-point, with the atoms held where r²SCAN left them after a search in PBEsol, and corrected for its size", "program": "VASP 6.6.1, with our DFT code for the band gap and the permittivities, and pydefect 0.10.1 for the correction", "known_error": "Twelve levels of V to Ni in five semiconductors, none an oxide or halide, lay 0.2 eV too near the valence band on average and up to 0.75."}, "notes": ["Charges from +4 to −2 were calculated, in a supercell of 48 atoms whose images lie 12.2 Å apart. There, at one mean-value k-point, away from Γ, VASP relaxed 41 defect structures with PBEsol, and then, with r²SCAN, the best at each charge that the defect held. A relaxation stops, often at its first step in the second functional, once it is predicted to gain under 4 meV more in the first or 8 meV in the second, and that gain is counted. One that runs out of steps may have up to 50 meV left. The size correction (after Kumagai and Oba) uses a static permittivity of 23 to 26 by axis.", "VASP then ran HSE06 on five of the defect's structures and on the perfect cell, with the atoms held. Those are the states that were stable in r²SCAN or might become so, with any other spin that lay lowest in PBEsol but that neither of the two could hold, and the hybrid hasn't tested any other charge. The valence-band top is the perfect cell's highest level, moved by r²SCAN's step from its k-point to the true top, and the gap of 0.9 eV is HSE06's by our DFT code.", "Where Cr has a partly filled d or f shell, its levels are less sure, since its structures and spins come from semilocal functionals, and a hybrid too can misplace such a shell.", "Only the nearest neighbours are listed, so longer bonds may be left out."], "caution": "Some of these results are doubtful; see the notes after them.", "values": {"host_band_gap_eV": 0.86, "stable_charges": null, "transition_levels": [{"charges": "+1/0", "above_valence_band_eV": null, "below_conduction_band_eV": null}]}, "structure": {"cell": {"a": 8.098, "b": 4.933, "c": 9.097}, "sites": [["Sr", "4c", 0.0222, 0.25, 0.1794], ["Ca", "4c", 0.1475, 0.25, 0.5744], ["Si", "4c", 0.2681, 0.25, 0.895]], "relaxed_in": "r²SCAN", "starting_structure": "a measured one from the Crystallography Open Database"}, "ground_state": {"method": "r²SCAN", "program": "our DFT code", "energy_above_hull_meV_per_atom": 0, "magnetic_order": "none"}, "notes_on_the_results": {"notes": ["A carrier is widely spread in the hybrid. In so small a cell its exchange with itself and the size correction then make its level too deep, so that isn't settled.", "As the Fermi level rises through the gap, the defect's charge seems to go from +1 to 0. (+1/0) isn't settled, and came out 0.17 eV above the valence-band top and 0.68 eV below the conduction-band bottom. No negative state was found to be stable in the gap.", "Counting from the valence-band top, the study from r²SCAN's energies, in the same gap, has (+2/+1) at 0.04 eV; (+1/0) at 0.27 eV; (0/−1) at 0.46 eV.", "At a charge of +1, with three unpaired electrons and 87% of the atoms' spin on one Cr, it has 4 Si at 2.70 to 3.00 Å, 2 Sr at 3.50 Å and 2 Ca at 3.57 to 3.63 Å, where Ca had 4 Si at 3.04 to 3.09 Å, 2 Sr at 3.60 Å and 2 Ca at 3.69 Å. At a charge of 0, with four unpaired electrons and 92% of the atoms' spin on one Cr, it has 4 Si at 2.73 to 3.19 Å, 2 Ca at 3.51 Å and 2 Sr at 3.51 Å, where Ca had 4 Si at 3.04 to 3.09 Å, 2 Sr at 3.60 Å and 2 Ca at 3.69 Å.", "In HSE06 some of the charge is in a band at a charge of −1 and −2, so those are left out.", "At a charge of +1 a carrier has a wide orbital, which in so small a cell gains up to 0.09 eV too much by exchange with itself, so it may be bound that much less.", "The remaining notes are on the crystal's structure and ground state.", "At its size, the gap in r²SCAN is typically 20 to 40% too narrow, by our tests, and can be under half the real one."]}, "run_times": {"this_property": ["Our DFT code, r²SCAN single point (12 atoms, 45 k-points): 8 s on 4 vCPUs (AMD EPYC).", "Our DFT code, HSE06 single point with band energies (12 atoms, 54 k-points, bands at 3 k-points): 2.5 min on 16 vCPUs (AMD EPYC).", "Our DFT code, r²SCAN single point with band energies (12 atoms, 54 k-points, bands at 4 k-points): 9 s on 4 vCPUs (AMD EPYC).", "Our DFT code, r²SCAN DFPT Γ-point phonons, permittivity and Born charges with their ground state (12 atoms, 108 k-points, 500-point k-mesh for the density and further k-points of its own for the field's response): 2.3 min on 16 vCPUs (AMD EPYC).", "pydefect, finite-size charge corrections, 46 runs: 1 to 3 s each on 4 vCPUs (AMD EPYC), summing to 91 s.", "Its runs, timed or not, include those on the perfect crystal, and the semilocal search for the defect's structures."]}}